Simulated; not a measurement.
{"formula": "Mg4ScS5", "space_group": "I4/mmm", "property": "relaxed structure and formation energy", "method": {"name": "r²SCAN", "program": "dft", "known_error": "On compounds other than oxides and halides in our tests, it missed measured formation enthalpies by 0.06 eV per atom and volumes by 1.6% on average. Its competing phases and elements may have used any of our builds. Put on one zero, their energies agreed within 0.13 meV per atom in nine of ten, but about one magnetic run in fifty ended in another state."}, "notes": ["A learned potential took the relaxation's first steps, and DFT finished it. No distortion of lower symmetry was looked for, except any that an order of spins or orbitals brings, so the crystal may be unstable against one.", "The hull is built from a list of measured and predicted phases of these elements, in the same method. Most of those were relaxed by a learned potential and then loosely by DFT, which in a few left the potential's cell as it was.", "In our tests the cohesive energies of 22 transition metals missed by 0.4 eV per atom on average, and a compound carries its elements' errors in proportion.", "The states at the Fermi level are averaged over about 0.1 eV.", "A label such as Mg1 counts that element's sites, in the structure's order.", "The formation energy is relative to hcp Mg, hcp Sc (ferromagnetic in r²SCAN, unlike the real metal; the moments lower that metal by about 40 meV per Sc atom) and orthorhombic S₈.", "Our list of phases has no other structure of this formula, so none was compared."], "values": {"formation_energy_eV_per_atom": -1.725, "energy_above_hull_meV_per_atom": 41, "cohesive_energy_eV_per_atom": 4.29, "band_gap_eV": 0.0, "states_at_fermi_level_per_eV_per_atom": 0.16, "unenhanced_sommerfeld_coefficient_mJ_per_K2_per_mol_of_atoms": 0.39, "density_g_per_cm3": 2.84, "volume_Å3_per_atom": 17.66, "magnetic_order": "none", "dimensions_of_bonding": 3, "is_polar": false, "nearest_neighbours_Å": {"Mg–S": 2.59, "Sc–S": 2.59}, "neighbours": {"Mg1": "6 S (4 at 2.59, 1 at 2.60 and 1 at 2.61 Å) [MgS₆ octahedron]", "Mg2": "6 S (4 at 2.59, 1 at 2.61 and 1 at 2.64 Å) [MgS₆ octahedron]", "Sc": "6 S (4 at 2.59 and 2 at 2.66 Å) [ScS₆ octahedron]", "S1": "4 Sc at 2.59 Å and 2 Mg at 2.64 Å", "S2": "5 Mg (4 at 2.59 and 1 at 2.61 Å) and 1 Sc at 2.66 Å", "S3": "6 Mg (4 at 2.59, 1 at 2.60 and 1 at 2.61 Å)"}, "shortest_distances_of_other_pairs_Å": {"Mg–Mg": 3.67, "Sc–Sc": 3.67, "Mg–Sc": 3.7}, "lowest_mixture_of_other_formulas": [{"formula": "MgS", "space_group": "Fm-3m", "share_of_atoms": 0.8, "formation_energy_eV_per_atom": -1.677, "structure_is_from": "the Materials Project"}, {"formula": "ScS", "space_group": "P6_3/mmc", "share_of_atoms": 0.2, "formation_energy_eV_per_atom": -2.123, "structure_is_by_analogy": true}], "energy_above_that_mixture_meV_per_atom": 41}, "structure": {"cell": {"a": 3.668, "c": 26.256}, "sites": [["Mg", "4e", 0, 0, 0.2006], ["Mg", "4e", 0, 0, 0.3993], ["Sc", "2a", 0, 0, 0], ["S", "2b", 0, 0, 0.5], ["S", "4e", 0, 0, 0.1013], ["S", "4e", 0, 0, 0.2998]], "relaxed_in": "r²SCAN", "before_relaxation": {"source": "a calculated one from the Alexandria database", "space_group": "I4/mmm", "cell": {"a": 3.683, "c": 26.39}, "sites": [["Mg", "4e", 0, 0, 0.2006], ["Mg", "4e", 0, 0, 0.3992], ["Sc", "2a", 0, 0, 0], ["S", "2b", 0, 0, 0.5], ["S", "4e", 0, 0, 0.1012], ["S", "4e", 0, 0, 0.2998]]}}, "notes_on_the_results": {"notes": ["Through its 6 S, Mg1 shares edges with 12 Mg, and corners with 5 Mg (Mg–S–Mg 180°) and 1 Sc. Through its 6 S, Mg2 shares edges with 8 Mg and 4 Sc, and corners with 6 Mg (Mg–S–Mg 179 to 180°). Through its 6 S, Sc shares edges with 8 Mg and 4 Sc, and corners with 2 Mg and 4 Sc (Sc–S–Sc 180°).", "No lower state came from starting with parallel or opposed spins. The first, coarse run had moments, which died in the relaxation."]}, "run_times": {"relaxation_and_ground_state": ["The learned potential PET-MAD, first guess at the structure, which DFT may not use (10 atoms): 15 s on 4 vCPUs (AMD EPYC).", "r²SCAN single point, 6 runs (10 atoms): from 6 s (200 k-points, light settings) to 16 s (484 k-points) on 4 vCPUs (AMD EPYC), summing to 70 s.", "r²SCAN single point, 3 runs (20 atoms, 100 k-points, spin-polarised, light settings): 7 to 10 s each on 16 vCPUs (AMD EPYC), summing to 25 s.", "r²SCAN relaxation, 2 runs (10 atoms, 200 k-points, spin-polarised, 5 steps): 10 s each on 16 vCPUs (AMD EPYC).", "r²SCAN single point with band energies (10 atoms, 256 k-points, bands at 151 k-points): 8 s on 16 vCPUs (AMD EPYC).", "Together these used 20 vCPU-minutes."]}}